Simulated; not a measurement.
{"formula": "CaMoO4", "space_group": "I4_1/a", "property": "the band gap in LAK, TASK, mTASK or HLE17, semilocal stand-ins for a hybrid", "method": {"name": "a meta-GGA made for gaps, starting from the crystal as relaxed in r²SCAN", "program": "VASP 6.6.1", "settings": {"functional": "LAK"}, "run_in": "LAK", "in_general": "Each meta-GGA is self-consistent on the ground state's structure and magnetic order, without spin–orbit coupling. In our tests against measured gaps, mean errors for s–p semiconductors and wide-gap insulators were: TASK +0.1 and −0.5 eV, mTASK +0.4 and +0.5, LAK −0.2 and −2.4, HLE17 −0.3 and −1.7, and r²SCAN −0.6 and −2.5. All were low for oxides with empty d shells, and TASK averaged −0.7 in oxides and fluorides. VASP gives the levels, and our own scripts find the band edges. Any check in GPAW calls Libxc through a wrapper of our own for LAK and HLE17, and makes some of its PAW files afresh."}, "values": {"band_gap_in_LAK_in_eV": 3.87, "excess_of_the_least_direct_gap_over_the_band_gap_in_LAK_in_eV": 0}, "structure": {"origin_choice": 2, "cell": {"a": 5.226, "c": 11.383}, "sites": [["Ca", "4a", 0, 0.25, 0.125], ["Mo", "4b", 0, 0.25, 0.625], ["O", "16f", 0.1506, 0.0075, 0.7097]], "relaxed_in": "r²SCAN", "starting_structure": "a measured one from the Crystallography Open Database"}, "notes_on_the_results": {"notes": ["Band gap in LAK, by VASP, on the structure that r²SCAN gave: 3.87 eV, direct, at Γ.", "Band gap in r²SCAN itself, by our DFT code in the ground state: 3.80 eV, direct, at Γ."]}, "run_times": {"this_calculation": ["VASP, LAK ground state and band-edge search (12 atoms, 75 k-points): 3.0 min on 16 vCPUs (AMD EPYC)."]}}